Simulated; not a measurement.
{"material": "amorphous Si₇₃Al₂₇ oxynitride with 43% N", "nominal_atomic_percent": {"Al": 10.65, "N": 26.04, "O": 34.51, "Si": 28.8}, "how_its_cells_were_made": "The learned potential PET-MAD-S 1.6 cooled 6 melts of about 104 atoms (starting temperature 3900 to 4300 K) at 85 to 94 K/ps, with its pressure corrected to DFT's, to 45% of their starting temperature, and then to 300 K in a few ps. VASP, in r²SCAN+rVV10 without spin, then relaxed each glass's atoms and volume at 0 K. Springs kept the hot anions from pairing. So fast a quench leaves more disorder than a real glass has, and the composition may really crystallise or unmix.", "cell": "Number 3 of 6. One cell's values scatter about the glass's.", "atoms_in_the_cell": {"Al": 11, "N": 27, "O": 36, "Si": 30}, "structure": {"method": "A learned potential's quench, last relaxed in r²SCAN+rVV10 by our DFT code.", "cubic_cell_side_angstrom": 10.648, "positions_angstrom": {"Al": [[6.56, 0.09, 4.79], [0.76, 0.88, 4.45], [1.68, 7.85, 5.71], [0.13, 8.5, 8.04], [2.18, 9.53, 3.21], [7.43, 7.56, 5.44], [3.89, 4.56, 8.14], [1.26, 3.74, 3.21], [3.79, 7.98, 1.44], [9.68, 2.75, 2.57], [4.45, 3.17, 3.33]], "N": [[5.86, 3.73, 4.48], [6.41, 8.82, 9.15], [2.94, 4.16, 3.6], [9.18, 1.06, 2.09], [5.57, 8.54, 1.31], [10.48, 9.73, 0.48], [9.44, 5.08, 0.21], [4.6, 6.32, 4.62], [10.01, 10.59, 5.19], [0.35, 2.99, 9.56], [6.87, 0.73, 8.57], [0.16, 2.64, 4.29], [1.54, 4.82, 0.61], [3.95, 8.83, 3.31], [7.92, 3.31, 2.79], [3.8, 0.41, 7.9], [2.52, 5.88, 8.01], [5.12, 3.03, 1.66], [6.55, 0.11, 2.88], [9.13, 9.26, 8.53], [5.32, 2.46, 9.48], [6.65, 4.99, 0.78], [7.74, 10.13, 0.39], [6.2, 8.69, 4.49], [8.12, 3.64, 9.24], [9.72, 2.09, 6.94], [3.28, 7.06, 10.55]], "O": [[0.64, 4.41, 6.32], [4.98, 6.51, 8.48], [2.95, 3.12, 8.29], [1.29, 1.08, 8.01], [2.34, 10.63, 4.74], [7.54, 6.3, 9.15], [1.55, 9.26, 7.05], [3.98, 4.57, 10.32], [0.33, 7.13, 1.29], [0.92, 0.14, 2.79], [10.56, 4.85, 2.72], [4.99, 0.42, 5.45], [3.56, 8.61, 8.58], [0.91, 8.66, 4.32], [7.69, 10.36, 6.39], [10.32, 5.31, 8.42], [2.16, 8.89, 1.45], [0.7, 2.67, 1.72], [3.39, 6.27, 2.17], [9.51, 0.96, 9.45], [4.93, 4.53, 6.8], [8.7, 3.95, 5.31], [6.95, 5.94, 5.66], [0.47, 7.1, 6.87], [0.97, 8.08, 9.5], [2.04, 6.52, 4.64], [7.7, 1.63, 5.02], [2.84, 2.36, 0.25], [3.74, 1.59, 3.47], [5.0, 10.6, 10.39], [7.27, 2.07, 0.59], [9.49, 9.16, 2.89], [3.59, 8.54, 6.0], [2.83, 2.01, 5.97], [9.08, 7.96, 5.18], [7.05, 8.05, 7.11]], "Si": [[3.42, 7.05, 8.9], [6.45, 7.27, 8.5], [0.05, 5.55, 1.24], [10.16, 3.36, 5.75], [7.48, 9.65, 8.0], [7.61, 0.69, 1.62], [9.78, 4.18, 9.45], [5.68, 9.28, 2.83], [7.49, 3.27, 4.41], [3.04, 5.59, 0.61], [2.73, 1.74, 7.57], [4.6, 8.04, 4.72], [9.19, 10.1, 10.05], [7.76, 5.13, 10.28], [5.16, 0.79, 8.98], [6.74, 3.56, 1.57], [3.61, 1.02, 4.92], [6.18, 9.46, 0.03], [3.15, 9.53, 7.37], [0.9, 8.4, 0.43], [5.58, 5.11, 5.46], [10.16, 10.38, 2.01], [3.19, 5.78, 3.82], [1.4, 3.12, 0.28], [0.92, 5.6, 7.44], [8.87, 0.87, 6.01], [9.94, 9.05, 4.43], [7.1, 2.25, 9.48], [10.54, 1.74, 8.47], [4.37, 3.0, 0.17]]}}, "density": {"method": "The volume that VASP's r²SCAN+rVV10 gave after the learned potential's quench.", "known_error": "It was 4% from the measured density (root mean square) in 45 oxide glasses and dense films.", "g_per_cm3": 2.88}, "thermal_conductivity": {"method": "Calculated by the harmonic theory of Allen and Feldman, in r²SCAN+rVV10 without spin, by our plane-wave PAW DFT code. That relaxed the cell's atoms again at its volume, to 0.003 eV/Å, and found its force constants by perturbation theory, at 500 eV and Γ. They were interpolated to 4×4×4 wavevectors, with the long-ranged forces of the Born charges. A mode's diffusivity sums its couplings to the others by the heat flux, and we gave that sum's delta function a Gaussian's standard deviation of 1.6 meV, which is four spacings of the lower half of the modes. The modes have Bose–Einstein statistics, and the structure is frozen at every temperature. Anharmonicity, the long free paths of sound waves, any electrons' heat and a film's interfaces are left out.", "known_error": "It usually reads low, and it failed its check on films. For about 55 bulk oxide glasses at room temperature, it gave a median 0.8 of the measured value, and 0.65 to 1.1 for eight in ten. About a quarter of those were measured as diffusivities, which we multiplied by our own heat capacities. For 19 oxide and nitride films the median was 0.8 too, but that range was 0.5 to 1.6, and it predicted the changes between one laboratory's films no better than assuming none. In–Zn and In–Ga–Zn oxides read 0.45 to 0.75, and no oxide of Hf or Zr could be checked. Other temperatures are nearly unchecked, and the cold values can be much lower still, as Si₃N₄'s was at 100 K.", "cautions": ["Some of these results are doubtful; see the notes after them."], "at_300_k_w_per_m_k": 1.22, "along_x_y_and_z_at_300_k_w_per_m_k": [1.29, 1.18, 1.19], "by_temperature_w_per_m_k": {"100 K": 0.47, "150 K": 0.741, "200 K": 0.947, "250 K": 1.1, "300 K": 1.22, "400 K": 1.38, "500 K": 1.47, "600 K": 1.53}, "notes_on_the_results": {"cautions": ["In this cell, halving or doubling the Gaussian changes the value at 100 K by 10%."]}}, "dielectric_response": {"method": "Perturbation theory in r²SCAN+rVV10 by our DFT code, on a shifted 2×2×2 mesh, with the ions' part from the harmonic modes at Γ. One soft mode can dominate that part in a cell.", "known_error": "These weren't themselves checked against measurements. In 356 oxide cells both constants were a median 2% above those of a method in VASP, whose static constant erred by about 25% against measured oxides. That one was 1.6 to 1.8 times too high for five of nine films with much La or Zr, and only 0.4 to 0.6 of the four highest measured constants, those of Nb₂O₅, SrTa₂O₆, LaLuO₃ and a bismuth borate.", "electronic_dielectric_constant": 3.15, "static_dielectric_constant": 6.97, "mean_born_charges_e": {"Al": 2.84, "N": -2.2, "O": -1.9, "Si": 3.22}}, "run_times": ["r²SCAN+rVV10 relaxation, perturbation theory with a field and Allen–Feldman sums in our DFT code (104 atoms): 378 s on 16 vCPUs (AMD EPYC)."]}